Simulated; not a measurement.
{"formula": "La2UZrN4", "space_group": "P2/m", "property": "relaxed structure and formation energy", "method": {"name": "r²SCAN", "program": "dft", "known_error": "On compounds of Pa to Cm in our tests, with or without rVV10, it missed over 50 measured formation enthalpies by 0.07 to 0.08 eV per atom and 147 volumes by 2.2% on average. Its competing phases and elements may have used any of our builds. Put on one zero, their energies agreed within 0.13 meV per atom in nine of ten, but about one magnetic run in fifty ended in another state."}, "notes": ["A learned potential took the relaxation's first steps, and DFT finished it. No distortion of lower symmetry was looked for, except any that an order of spins or orbitals brings, so the crystal may be unstable against one.", "The values with spin–orbit coupling rest on a further run, with no atom moved and the spins started along c. All the others leave it out. With Pa to Cm we haven't tested the coupling's effect on the formation energy against measurement, and it can differ much between functionals and between programs.", "The hull is built from a list of measured and predicted phases of these elements, in the same method. Most of those were relaxed by a learned potential and then loosely by DFT, which in a few left the potential's cell as it was.", "In our tests the cohesive energies of 22 transition metals missed by 0.4 eV per atom on average, and a compound carries its elements' errors in proportion.", "In our tests the cohesive energies of Th to Cm missed by up to 1 eV per atom.", "The states at the Fermi level are averaged over about 0.1 eV.", "A label such as La1 counts that element's sites, in the structure's order.", "Our list of phases has no other structure of this formula, so none was compared.", "A partly filled 5f shell has several states in r²SCAN, and a calculation can end in one that is up to 0.1 eV per atom above the lowest, with another gap and another ranking of the magnetic orders. In our tests, r²SCAN's volumes for metals with moments on uranium ran from 4% too small to 7% too large. In our tests against measurement, r²SCAN bound U₂N₃ too strongly, by 0.12 to 0.15 eV per atom, though it had UN's formation energy right.", "The moments on uranium are the spins alone, without the orbital moment, which opposes the spin and is usually as large or larger. The real moments on uranium, and their order, may be quite different, and in many such metals they vanish.", "Uranium has no stable isotope, so this crystal is radioactive.", "DFT can miss strong correlation in the 5f bands of uranium, so the real states at the Fermi level may be quite different.", "r²SCAN can give a metal moments that are too large, or that the real one lacks, and can choose the wrong order."], "structure": {"cell": {"a": 5.951, "b": 3.478, "c": 6.252, "beta": 108.34}, "sites": [["La", "1a", 0, 0, 0], ["La", "1e", 0.5, 0.5, 0], ["U", "1f", 0, 0.5, 0.5], ["Zr", "1g", 0.5, 0, 0.5], ["N", "2m", 0.2346, 0, 0.6972], ["N", "2n", 0.2643, 0.5, 0.3017]], "relaxed_in": "r²SCAN", "before_relaxation": {"source": "a calculated one from the Alexandria database", "space_group": "P2/m", "cell": {"a": 5.946, "b": 3.491, "c": 6.236, "beta": 108.41}, "sites": [["La", "1a", 0, 0, 0], ["La", "1e", 0.5, 0.5, 0], ["U", "1f", 0, 0.5, 0.5], ["Zr", "1g", 0.5, 0, 0.5], ["N", "2m", 0.2304, 0, 0.6979], ["N", "2n", 0.2585, 0.5, 0.3002]]}}, "values": {"formation_energy_eV_per_atom": -1.695, "energy_above_hull_meV_per_atom": 0, "cohesive_energy_eV_per_atom": 6.47, "band_gap_eV": 0.0, "states_at_fermi_level_per_eV_per_atom": 0.33, "unenhanced_sommerfeld_coefficient_mJ_per_K2_per_mol_of_atoms": 0.78, "density_g_per_cm3": 8.97, "volume_Å3_per_atom": 15.35, "magnetic_order": "antiferromagnetic", "kind_of_order_is_decided_in_this_method": true, "net_moment_μB_per_formula_unit": 0.0, "formation_energy_with_spin_orbit_eV_per_atom": -1.715, "band_gap_with_spin_orbit_eV": 0.0, "states_at_fermi_level_with_spin_orbit_per_eV_per_atom": 0.34, "dimensions_of_bonding": 3, "is_polar": false, "nearest_neighbours_Å": {"U–N": 2.29, "Zr–N": 2.29, "La–N": 2.68}, "neighbours": {"La1": "6 N at 2.68 Å, 6 La (4 at 3.45 and 2 at 3.48 Å), 2 Zr at 3.57 Å and 4 U at 3.58 Å [LaN₆ octahedron, angles 80 to 100°]", "La2": "6 N (2 at 2.68 and 4 at 2.69 Å), 6 La (4 at 3.45 and 2 at 3.48 Å), 2 U at 3.57 Å and 4 Zr at 3.58 Å [LaN₆ octahedron, angles 80 to 100°]", "U": "6 N (2 at 2.29 and 4 at 2.33 Å), 4 Zr at 3.45 Å, 2 U at 3.48 Å and 6 La (2 at 3.57 and 4 at 3.58 Å) [UN₆ octahedron, angles 83 to 97°]", "Zr": "6 N (2 at 2.29 and 4 at 2.33 Å), 4 U at 3.45 Å, 2 Zr at 3.48 Å and 6 La (2 at 3.57 and 4 at 3.58 Å) [ZrN₆ octahedron, angles 83 to 97°]", "N1": "1 Zr at 2.29 Å, 2 U at 2.33 Å and 3 La (1 at 2.68 and 2 at 2.69 Å)", "N2": "1 U at 2.29 Å, 2 Zr at 2.33 Å and 3 La at 2.68 Å"}, "lowest_mixture_of_other_formulas": [{"formula": "La5UN6", "space_group": "C2/m", "share_of_atoms": 0.6, "formation_energy_eV_per_atom": -1.599, "structure_is_from": "OQMD"}, {"formula": "UZrN2", "space_group": "R-3m", "share_of_atoms": 0.3, "formation_energy_eV_per_atom": -1.786, "structure_is_from": "the Materials Project"}, {"formula": "ZrN", "space_group": "P6_3/mmc", "share_of_atoms": 0.1, "formation_energy_eV_per_atom": -1.953, "structure_is_from": "our own calculations"}], "energy_above_that_mixture_meV_per_atom": -4}, "notes_on_the_results": {"notes": ["Through its 6 N, La1 shares edges with 6 La, 4 U and 2 Zr, and corners with 6 Zr. Through its 6 N, La2 shares edges with 6 La, 2 U and 4 Zr, and corners with 6 U. Through its 6 N, U shares edges with 6 La, 2 U and 4 Zr, and corners with 6 La. Through its 6 N, Zr shares edges with 6 La, 4 U and 2 Zr, and corners with 6 La.", "The formation energy is relative to double hcp La, α-U, ω-Zr (lower in r²SCAN than its usual form) and N₂ molecules.", "The ZrN in the mixture lies 16 meV per atom below a measured form, which is in space group Fm-3m (COD 1538058)."]}, "run_times": {"relaxation_and_ground_state": ["The learned potential PET-OMat, first guess at the structure, which DFT may not use (8 atoms): 4 s on 4 vCPUs (AMD EPYC).", "r²SCAN single point, 2 runs (8 atoms): 12 s (384 k-points, light settings) and 21 s (80 k-points, spin-polarised) on 4 vCPUs (Intel Xeon).", "r²SCAN single point, 15 runs (spin-polarised): from 7 s (8 atoms, 420 k-points, light settings) to 44 s (16 atoms, 210 k-points, light settings) on 16 vCPUs, summing to 5.3 min.", "r²SCAN relaxation, 2 runs (spin-polarised): 2.7 min (16 atoms, 7×7×7 k-mesh, 6 steps) and 3.2 min (8 atoms, 320 k-points, 8 steps) on 16 vCPUs (Intel Xeon).", "r²SCAN single point with band energies (16 atoms, 7×7×7 k-mesh, bands at 264 k-points, spin-polarised): 1.9 min on 16 vCPUs (Intel Xeon).", "r²SCAN single point with density of states (16 atoms, 75 k-points, 600-point k-mesh for the density of states, spin-polarised): 43 s on 16 vCPUs (Intel Xeon).", "r²SCAN+SOC single point with density of states (16 atoms, 75 k-points, 600-point k-mesh for the density of states): 1.9 min on 16 vCPUs (Intel Xeon).", "Together these used 4.2 vCPU-hours."]}}